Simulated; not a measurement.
{"formula": "Sr2ZnP2", "space_group": "Cmc2_1", "property": "point defect", "of": {"defect": "P vacancy", "site": ["P", "4a", 0, 0.4385, 0.7982]}, "method": {"name": "r²SCAN+rVV10 supercell at one k-point, searched from several starting structures in PBEsol, corrected for its size, and set against HSE06's band edges", "program": "VASP 6.6.1, with our DFT code for the band edges and the permittivity, and pydefect 0.10.1 for the correction", "known_error": "Seven anion vacancies' levels were 0.6 eV from measured ones on average; formation energies were 0.5 eV off for Schottky and Frenkel pairs, nearly all in halides, and a like calculation of neutral oxygen vacancies was 0.8 eV off."}, "notes": ["Charges from +3 to −1 were calculated, in a supercell of 50 atoms whose images lie 11.1 Å apart. There, at one mean-value k-point, away from Γ, VASP relaxed twelve defect structures with PBEsol, and then, with r²SCAN+rVV10, the best at each charge that the defect held. A relaxation stops, often at its first step in the second functional, once it is predicted to gain under 4 meV more in the first or 8 meV in the second, and that gain is counted. One that runs out of steps may have up to 50 meV left. The size correction (after Kumagai and Oba) uses a static permittivity of 14.3 to 18.2 by axis. Of two sites it is on the one that is lowest at a charge of +3, by 0.42 eV in PBEsol. Its other charges were started only there, and on another site its levels may differ.", "The remaining notes are on the crystal's structure and ground state.", "The gap in r²SCAN+rVV10 is typically 20 to 30% too narrow, by our tests."], "caution": "Some of these results are doubtful; see the notes after them.", "structure": {"cell": {"a": 4.197, "b": 16.093, "c": 7.395}, "sites": [["Sr", "4a", 0, 0.0348, 0], ["Sr", "4a", 0, 0.2064, 0.3281], ["Zn", "4a", 0, 0.4054, 0.1412], ["P", "4a", 0, 0.165, 0.7215], ["P", "4a", 0, 0.4385, 0.7982]], "relaxed_in": "r²SCAN+rVV10", "starting_structure": "a calculated one from the Alexandria database"}, "values": {"host_band_gap_eV": 1.54, "stable_charges": [2, 1, 0, -1], "further_charges_may_be_stable": true, "transition_levels": [{"charges": "+2/+1", "above_valence_band_eV": 0.58, "below_conduction_band_eV": 0.96}, {"charges": "+1/0", "above_valence_band_eV": 1.15, "below_conduction_band_eV": 0.4}, {"charges": "0/-1", "above_valence_band_eV": 1.43, "below_conduction_band_eV": 0.12}], "formation_energy_with_fermi_level_at_valence_band_top_eV": {"+2": -0.14, "+1": 0.43, "0": 1.58, "-1": 3.01}, "formation_energy_with_fermi_level_in_mid_gap_eV": 1.21, "growth_for_these_energies": {"favours_the_defect": "most", "chemical_potentials_from_elements_at_0_K_eV": {"P": -1.8}, "in_equilibrium_with": ["solid Sr₄Zn₅₁ from the Materials Project", "solid Sr₃P₂ from the Materials Project"]}, "opposite_growth": {"chemical_potentials_from_elements_at_0_K_eV": {"P": -0.57}, "in_equilibrium_with": ["solid SrP from the Materials Project", "solid Sr₃Zn₂P₄ from Alexandria"], "adds_to_formation_energy_eV": 1.22}, "unpaired_electrons": {"+2": 1, "+1": 0, "0": 1, "-1": 0}, "capture_of_a_carrier": {"charge_before": 2, "captures": "electron", "zero_phonon_line_eV": 0.97, "relaxation_energy_eV": 0.28, "mean_phonon_energy_meV": 20, "huang_rhys_factor": 14.2, "classical_barrier_to_nonradiative_capture_eV": 0.43, "emission_peak_if_radiative_eV": 0.69, "emission_width_at_300_K_eV": 0.29}}, "ground_state": {"method": "r²SCAN+rVV10", "program": "our DFT code", "energy_above_hull_meV_per_atom": 0, "magnetic_order": "none"}, "notes_on_the_results": {"notes": ["Aligned by the mean electrostatic potential, HSE06's valence-band top lies 0.28 eV below r²SCAN+rVV10's, and its conduction-band bottom 0.13 eV above r²SCAN+rVV10's, whose gap is 1.13 eV with the supercell's settings. Unless it is said below, a deep level stays put while those edges move, so its depth changes by that edge's shift.", "At a charge of +2, with one unpaired electron, its 2 nearest Zn (at first 2.59 to 2.77 Å away) move about 0.45 Å outwards, and its 6 nearest Sr (at first 3.01 to 3.15 Å away) move about 0.05 Å outwards. At a charge of +1, its 2 nearest Zn (at first 2.59 to 2.77 Å away) move about 0.2 Å outwards, and its 6 nearest Sr (at first 3.01 to 3.15 Å away) move by under 0.05 Å on average. At a charge of 0, with one unpaired electron and 43% of the atoms' spin on two Zn, its 2 nearest Zn (at first 2.59 to 2.77 Å away) move by up to 0.1 Å outwards and 0.2 Å inwards, and its 6 nearest Sr (at first 3.01 to 3.15 Å away) move by up to 0.1 Å outwards and 0.2 Å inwards. At a charge of −1, its 2 nearest Zn (at first 2.59 to 2.77 Å away) move about 0.15 Å inwards, and its 6 nearest Sr (at first 3.01 to 3.15 Å away) move by up to 0.2 Å outwards and 0.2 Å inwards.", "At a charge of +2 the defect can capture an electron from the conduction-band bottom, which frees 0.97 eV. The atoms then move, by 3.2 amu^½ Å in mass-weighted distance, and give 0.28 eV to phonons, so the emission peaks at 0.69 eV. Of that relaxation, 0.12 eV is the correction for the cell's size, mostly for the ions' polarisation beyond it. The motion and its forces are only those within the cell. By the forces that set off that motion, the phonons' mean energy is 20 meV, and so the Huang–Rhys factor is 14. That makes the band 0.17 eV wide at half its height in the cold, and 0.29 eV at 300 K. The two states' parabolas cross 0.43 eV up, which is the classical barrier to capture without light. Any error in HSE06's gap passes into these energies. Stiff modes rule the phonons' mean energy, so the Huang–Rhys factor is a lower bound. In our tests in GaN, this method's emission peaks were 0.15 to 0.9 eV too low.", "With the Fermi level at the conduction-band bottom, Zn on P's site and a distant vacancy of Zn together cost 0.7 eV less, so there this vacancy may turn into such a pair. A separate search, for the crystal's doping limits, found this defect lower, with a formation energy at the valence-band top of 2.65 eV at a charge of −1 and 4.36 eV at −2, though perhaps on another site. So a stable charge or a level may be missing or wrong here.", "These numbers aren't settled, and are only for information. With the Fermi level at the valence-band top, the formation energy came out at −0.05 eV at a charge of +3.", "With the Fermi level less than 0.07 eV above the valence-band top its energy is below zero, so it would form until it had pushed the Fermi level back.", "The level (0/−1) lies inside r²SCAN's own conduction band, and would leave the gap if it moved with that edge to HSE06's."]}, "run_times": {"this_property": ["Our DFT code, r²SCAN single point, 2 runs (10 atoms): 15 s (160 k-points) and 18 s (48 k-points) on 4 vCPUs (AMD EPYC).", "Our DFT code, r²SCAN single point with band energies, 2 runs (10 atoms, 48 k-points): 11 s (bands at 8 k-points) and 24 s (bands at 66 k-points) on 4 vCPUs (AMD EPYC).", "Our DFT code, HSE06 single point (10 atoms, 80 k-points): 48 s on 16 vCPUs (AMD EPYC).", "Our DFT code, r²SCAN single point with band energies (10 atoms, 80 k-points, bands at 4 k-points): 19 s on 4 vCPUs (Intel Xeon).", "Our DFT code, r²SCAN DFPT Γ-point phonons, permittivity and Born charges with their ground state (10 atoms, 120 k-points, 540-point k-mesh for the density and further k-points of its own for the field's response): 68 s on 16 vCPUs (AMD EPYC).", "pydefect, finite-size charge corrections, 15 runs: 1 to 3 s each on 4 vCPUs, summing to 31 s.", "Its runs, timed or not, include those on the perfect crystal, and any on an element, but not those behind its hull of competing phases."]}}